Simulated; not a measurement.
{"formula": "SrY2O4", "space_group": "Fd-3m", "property": "point defect", "of": {"defect": "Zr on Y's site"}, "method": {"name": "DD-RSH-CAM supercell at one k-point, with the atoms held where r²SCAN left them after a search in PBEsol, and corrected for its size", "program": "VASP 6.6.1, with our DFT code for the band gap and the permittivities, and pydefect 0.10.1 for the correction", "known_error": "Seventeen donors' levels were 0.19 eV from measured ones on average, but the six deeper than 0.1 eV were 0.4 off and the worst 1.7."}, "notes": ["Charges from +1 to −1 were calculated, in a supercell of 56 atoms whose images lie 9.8 Å apart. There, at one mean-value k-point, away from Γ, VASP relaxed nine defect structures with PBEsol, and then, with r²SCAN, the best at each charge that the defect held. A relaxation stops, often at its first step in the second functional, once it is predicted to gain under 4 meV more in the first or 8 meV in the second, and that gain is counted. One that runs out of steps may have up to 50 meV left. The size correction (after Kumagai and Oba) uses a static permittivity of 13.0.", "Only the nearest neighbours are listed, so longer bonds may be left out.", "In our tests on nine oxides of Zn, Cd or main-group metals, DD-RSH-CAM's gap was always wider than the measured one, by 0.7 eV on average. So this gap may be too wide, and levels may lie nearer one edge or both than is given.", "The remaining notes are on the crystal's structure and ground state.", "The gap in r²SCAN is typically 20 to 30% too narrow, by our tests."], "caution": "Some of these results are doubtful; see the notes after them.", "structure": {"origin_choice": 2, "cell": {"a": 9.78}, "sites": [["Sr", "8a", 0.125, 0.125, 0.125], ["Y", "16d", 0.5, 0.5, 0.5], ["O", "32e", 0.2669, 0.2669, 0.2669]], "relaxed_in": "r²SCAN", "starting_structure": "a calculated one from the Open Quantum Materials Database"}, "values": {"host_band_gap_eV": 6.84, "stable_charges": [1, 0], "further_charges_may_be_stable": true, "transition_levels": [{"charges": "+1/0", "above_valence_band_eV": null, "below_conduction_band_eV": null}]}, "ground_state": {"method": "r²SCAN", "program": "our DFT code", "energy_above_hull_meV_per_atom": 26, "magnetic_order": "none"}, "notes_on_the_results": {"notes": ["VASP then ran DD-RSH-CAM on two of the defect's structures and on the perfect cell, with the atoms held. Those are the states that were stable in r²SCAN or might become so, with any other spin that lay lowest in PBEsol but that neither of the two could hold, and the hybrid hasn't tested any other charge. The valence-band top is the perfect cell's highest level, moved by r²SCAN's step from its k-point to the true top, and the gap of 6.8 eV is DD-RSH-CAM's by our DFT code. DD-RSH-CAM's share of exact exchange falls from 100% at short range to 29% at long range, which is the inverse of the crystal's electronic permittivity, and is half way between at 0.4 Å.", "As the Fermi level rises through the gap, the defect's charge goes from +1 to 0. (+1/0) isn't settled: at a charge of 0, the study in r²SCAN, with self-interaction taken out, traps its electron, and the hybrid binds it less than that study does, and by under 0.6 eV if at all, on a structure from that study. It isn't known whether the defect can turn negative.", "Counting from the valence-band top, the study from r²SCAN's energies, in HSE06's gap of 5.3 eV, has (+1/0) at 4.73 eV. That puts (+1/0) 0.54 eV below HSE06's conduction-band bottom. That study's energy at a charge of 0 isn't plain r²SCAN's, whose self-interaction tends to spread a carrier. The trapped electron's energy is taken from its orbital, as calculated in the same structure without that carrier.", "At a charge of +1, it has 6 O at 2.14 Å, where Y had 6 O at 2.29 Å.", "With self-interaction taken out, the study in r²SCAN traps an electron 0.54 eV from the conduction-band bottom, at a charge of 0. Methods can differ by half an eV or more on such a carrier, even on one structure.", "Where Zr has a partly filled d or f shell, its levels are less sure, since its structures and spins come from semilocal functionals, and a hybrid too can misplace such a shell. At a charge of −1 the extra electrons spread widely from each of the search's usual starting structures that settled in PBEsol, whose conduction band lies too low. So three distorted starting structures were relaxed again at a k-point where that band lies 0.78 eV higher. None gave a settled structure with those electrons localised in the gap. A DX centre isn't ruled out.", "These further numbers aren't settled. A state at a charge of 0 isn't counted, since a carrier is bound less than in r²SCAN with its self-interaction taken out. If it is counted, then by DD-RSH-CAM's own states, at +1 and 0, (+1/0) lies 0.21 eV below the conduction-band bottom.", "No starting structure put a second electron into the first one's distortion, so a state with two may lie lower than any here, which would deepen its level or add one.", "The remaining notes are on the crystal's structure and ground state.", "The crystal lies 26 meV per atom above another structure of this formula, a measured one (COD 2002282) in space group Pnma."]}, "run_times": {"this_property": ["Our DFT code, r²SCAN DFPT permittivity and Born charges with their ground state (14 atoms, 4×4×4 k-mesh, further k-points of its own for the field's response): 11 s on 16 vCPUs (AMD EPYC).", "Our DFT code, RPA@r²SCAN dielectric matrix at one q-point with its ground state (14 atoms, 4 k-points, 976 empty bands, 150 eV screening cutoff): 15 s on 16 vCPUs (AMD EPYC).", "Our DFT code, DD-RSH-CAM single point (14 atoms, 3×3×3 k-mesh): 16 s on 16 vCPUs (AMD EPYC).", "Our DFT code, DD-RSH-CAM's screened stand-in single point with band energies (14 atoms, 3×3×3 k-mesh, bands at 1 k-point): 20 s on 16 vCPUs (AMD EPYC).", "Our DFT code, r²SCAN single point (14 atoms, 4×4×4 k-mesh): 7 s on 4 vCPUs (AMD EPYC).", "Our DFT code, HSE06 single point with band energies (14 atoms, 3×3×3 k-mesh, bands at 1 k-point): 18 s on 16 vCPUs (AMD EPYC).", "Our DFT code, r²SCAN single point with band energies (14 atoms, 5×5×5 k-mesh, bands at 4 k-points): 9 s on 4 vCPUs (AMD EPYC).", "Our DFT code, r²SCAN DFPT Γ-point phonons, permittivity and Born charges with their ground state (14 atoms, 4×4×4 k-mesh, further k-points of its own for the field's response): 29 s on 16 vCPUs (AMD EPYC).", "pydefect, finite-size charge corrections, 13 runs: 2 to 3 s each on 4 vCPUs, summing to 27 s.", "Its runs, timed or not, include those on the perfect crystal, and the semilocal search for the defect's structures."]}}